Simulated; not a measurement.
{"conductor": "Mo (bcc)", "grain_boundary": "asymmetric 38.8° boundary (-8 -11 10)/(16 -5 -2) (Σ95)", "series": ["Asymmetric high-angle grain boundaries in Mo (bcc)", "The asymmetric 38.8° boundary (-8 -11 10)/(16 -5 -2) (Σ95) in cubic conductors"], "method_of_the_energies": "Plane-wave PAW DFT in our DFT code, at 0 K, without vibrations or spin–orbit coupling. The periodic cell has 325 atoms, and two boundaries about 15 Å apart, which an inversion makes alike. r²SCAN relaxed its atoms (to 0.015 eV/Å, on a coarser mesh, and without the program's test for saddles) and its third vector. The energies are single points on a mesh of 12 k-points in the whole zone, in a single layer along the normal, with a Gaussian smearing of 0.15 eV extrapolated to none, and with the search for lower electronic states on. Those in PBEsol and RPBE are on r²SCAN's structures, scaled evenly to each method's own bulk volume. The plane waves fade out smoothly around 450 eV in r²SCAN, 450 eV in PBEsol and 450 eV in RPBE. The boundary's energy is the excess over the perfect crystal, on the same k-points in the plane, so that much of their error cancels.", "method_of_the_resistance": "Landauer transmission at zero bias between two semi-infinite perfect crystals, from plane-wave PAW DFT in our DFT code, in r²SCAN, PBEsol and LAK (the meta-GGA of Lebeda, Aschebrock and Kümmel), all on one structure. The junction's potential comes from a slab of 485 atoms, with about 15 Å or more of each crystal, k-points that span 38 Å or more, a Gaussian smearing of 0.1 eV and no search for lower electronic states. Each crystal's potential comes from a bulk run of its own. The plane waves fade out smoothly around 450 eV in r²SCAN, 300 eV in PBEsol and 570 eV in LAK. The conductance per area, G, is averaged over the electrons' energies at 300 K, with the atoms at rest, and is summed over 34 inequivalent k-points in r²SCAN, on a fixed mesh of 8×8. With G₁ and G₂ the perfect crystals' ballistic conductances, the specific resistance is 1/G − (1/G₁ + 1/G₂)/2, a formula that takes the arriving electrons' directions to be randomised. 1 fΩ m² is 10⁻¹⁵ Ω m². The junction is one boundary of the periodic cell, cut midway to the next on each side, and not relaxed again. The program's second, refined self-consistent run was left out.", "structure_found_by": "Learned potentials only proposed the structures. 2 independent searches, and one more from their best, made 1,980 trials on the learned NEP89 and PET-MAD-XS, many with annealing, that varied the grains' slide and the boundary's number of atoms. The learned PET-MAD ranked the best. r²SCAN relaxed 5 candidates, and this is the lowest that ended soundly, as the relaxation's mesh ranked them. No larger repeat was tried, and the search kept the boundary to a layer about 10 Å thick.", "tests": "These tests began from our usual meshes, which have a single layer of k-points along the normal. We tested one randomly drawn high-angle boundary in each of nine conductors, in r²SCAN. Grains about 1.7 times as thick changed the energy by at most 3%. Outside MoSi2, they changed the resistance by 4% in Cu and by under 2% in the rest. In six, 18 Å of each crystal in place of 11, and a finer sum over k-points, each changed the resistance by under 1%. MoSi2's changed by 7% with a longer slab and by 2% with a finer sum. Searches twice as long, from other seeds, changed the energy by at most 1.9% for eight boundaries in elemental metals and eight in compounds, but two of their resistances by 5 and 9%. For one boundary each in CoAl, RhAl, IrAl, NiSi and NiSi2, 22 Å of each crystal in place of 15 changed the resistance by at most 0.4%, though a crystal's potential had strayed by up to 0.5 eV. On 15 ordered grain boundaries in 11 conductors, 25 Å of each crystal in the slab changed the resistance by at most 0.5%. As a second code, SIESTA with TBtrans repeated 21 of our smaller general boundaries and faults in PBEsol, on the same structures and by the same formula. Of those, 9 had guests, and all were drawn at random. Our DFT code's whole resistance differed from SIESTA's by a median 0.9%, and by at most 19%.", "lab_check": "This method missed its lab check. As a share of what measured polycrystals show for each boundary crossed, which is itself uncertain by up to twofold, the median resistance of three to five clean general boundaries was about 110% in Al, 30% in Cu and 30% in Ni. Against less certain measurements it was about 110% in Ag, 50% in Au and 90% in Mo. In Zn the search gave too few boundaries to compare. Earlier studies by this method missed too, as real boundaries in bulk metals resisted more than the calculated ones. These energies haven't been compared with measurements.", "geometry": {"chosen": "At random, from the boundaries with unlike planes on the two sides that fit a small periodic cell, are turned by over 15° and lie over 10° from a symmetric one, leaving out those near Σ3 to Σ11. It stands for a general boundary, but isn't a draw from a real film's.", "lower grain": {"plane": "(-8 -11 10)", "along_x": "[-1 -2 -3]"}, "upper grain": {"plane": "(16 -5 -2)", "along_x": "[-1 -2 -3]"}, "disorientation_deg": 38.8, "that_smallest_equivalent_rotation's_axis_from_the_boundary's_normal_deg": 90, "sigma": 95, "largest_strain_of_either_grain_in_the_plane_percent": 0.0, "r²SCAN_lattice_constants_A": [3.151, 3.151, 3.151]}, "energy_J_m2": {"r²SCAN": 2.27, "PBEsol": 2.2, "RPBE": 2.02}, "resistance": {"r²SCAN": {"specific_resistance_fOhm_m2": 0.914, "conductance_per_fOhm_m2": 0.5762, "perfect_crystal's_ballistic_conductance_per_fOhm_m2": {"lower grain": 1.21, "upper grain": 1.23}, "percent_of_channels_reflected": {"lower grain": 52.2, "upper grain": 53.1}, "percent_that_must_reflect_for_want_of_a_channel_at_the_same_wavevector_of_this_cell": {"lower grain": 3.0, "upper grain": 5.0}, "change_in_the_resistance_on_every_other_k_point_percent": 0.0}, "PBEsol": {"specific_resistance_fOhm_m2": 0.877, "conductance_per_fOhm_m2": 0.5983, "perfect_crystal's_ballistic_conductance_per_fOhm_m2": {"lower grain": 1.25, "upper grain": 1.27}, "percent_of_channels_reflected": {"lower grain": 52.1, "upper grain": 52.8}, "percent_that_must_reflect_for_want_of_a_channel_at_the_same_wavevector_of_this_cell": {"lower grain": 3.0, "upper grain": 4.0}, "change_in_the_resistance_on_every_other_k_point_percent": 0.0}, "LAK": {"specific_resistance_fOhm_m2": 0.963, "conductance_per_fOhm_m2": 0.5505, "perfect_crystal's_ballistic_conductance_per_fOhm_m2": {"lower grain": 1.16, "upper grain": 1.19}, "percent_of_channels_reflected": {"lower grain": 52.5, "upper grain": 53.6}, "percent_that_must_reflect_for_want_of_a_channel_at_the_same_wavevector_of_this_cell": {"lower grain": 3.0, "upper grain": 5.0}, "change_in_the_resistance_on_every_other_k_point_percent": 0.1}}, "its_range_across_methods_as_percent_of_their_mean": 9.4, "resistivity_that_one_such_boundary_across_a_line_every_10_nm_would_add_uOhm_cm": {"r²SCAN": 9.14, "PBEsol": 8.77, "LAK": 9.63}, "resistance_over_that_of_a_wall_that_scatters_every_electron_at_random": {"r²SCAN": 1.1, "PBEsol": 1.1, "LAK": 1.1}, "copper_by_the_same_methods": {"of": "the same boundary", "specific_resistance_fOhm_m2": {"r²SCAN": 0.206, "PBEsol": 0.206, "LAK": 0.211}, "this_one's_over_that": {"r²SCAN": 4.4, "PBEsol": 4.3, "LAK": 4.6}}, "another_form_of_this_boundary": {"about": "In r²SCAN, the next form, as the relaxation's mesh ranked them.", "energy_J_m2": 2.27, "specific_resistance_fOhm_m2": 0.896}, "the_boundary": {"about": "In r²SCAN, against the perfect crystal with as many atoms. An atom is disturbed if its dozen or so nearest neighbours lie, as a root mean square, over 0.27 Å from their places on either side.", "repeat's_area_A2": 167.6, "excess_volume_A3_per_A2": 0.25, "disturbed_atoms_per_nm2": 33.4, "thickness_of_their_layer_A": 6.7, "change_in_pairs_within_3.8_A_per_nm2": {"Mo–Mo": -12.5}, "shortest_distances_A": {"Mo–Mo": {"here": 2.44, "in_the_bulk": 2.73}}, "roomiest_hole's_distance_to_its_atoms_A": {"here": 2.19, "in_the_bulk": 1.76}}, "structure": {"repeat_in_the_plane_A": [[11.7891, 0.0, 0.0], [-2.5262, 14.216, 0.0]], "lower_crystal": {"fills_the_heights_below_A": 0.0, "vectors_A": [[-11.7891, 0.0, 0.0], [2.5262, -14.216, 0.0], [-2.5263, -6.3847, 0.0933]], "atoms_A": [["Mo", 7.158, 3.192, -0.047]]}, "atoms_between_A": [["Mo", 2.123, 11.03, 0.046], ["Mo", -0.427, 4.643, 0.153], ["Mo", 6.317, 12.46, 0.237], ["Mo", 3.785, 6.082, 0.324], ["Mo", -1.266, 13.914, 0.415], ["Mo", 7.993, 7.518, 0.523], ["Mo", 5.469, 1.141, 0.614], ["Mo", 0.44, 8.981, 0.706], ["Mo", 9.67, 2.597, 0.807], ["Mo", 4.63, 10.427, 0.893], ["Mo", 2.09, 4.057, 0.992], ["Mo", 8.847, 11.874, 1.051], ["Mo", 6.302, 5.472, 1.155], ["Mo", 1.273, 13.321, 1.245], ["Mo", 10.536, 6.927, 1.34], ["Mo", 8.005, 0.538, 1.481], ["Mo", 2.944, 8.371, 1.572], ["Mo", 0.409, 2.009, 1.647], ["Mo", 7.164, 9.808, 1.731], ["Mo", 4.61, 3.429, 1.842], ["Mo", -0.403, 11.27, 1.892], ["Mo", 8.839, 4.884, 1.992], ["Mo", 3.806, 12.725, 2.111], ["Mo", 1.275, 6.348, 2.203], ["Mo", 7.99, 14.185, 2.292], ["Mo", 5.461, 7.776, 2.35], ["Mo", 2.937, 1.427, 2.44], ["Mo", 9.702, 9.229, 2.512], ["Mo", 7.157, 2.8, 2.667], ["Mo", 2.12, 10.651, 2.789], ["Mo", -0.43, 4.289, 2.872], ["Mo", 6.323, 12.11, 2.916], ["Mo", 3.743, 5.716, 3.065], ["Mo", -1.275, 13.576, 3.106], ["Mo", 8.004, 7.158, 3.276], ["Mo", 5.492, 0.805, 3.353], ["Mo", 0.469, 8.654, 3.424], ["Mo", 9.7, 2.259, 3.526], ["Mo", 4.626, 10.067, 3.57], ["Mo", 2.084, 3.728, 3.689], ["Mo", 8.88, 11.557, 3.692], ["Mo", 6.287, 5.104, 3.726], ["Mo", 1.267, 12.988, 3.839], ["Mo", 10.56, 6.579, 3.973], ["Mo", 8.007, 0.16, 4.277], ["Mo", 0.347, 1.699, 4.379], ["Mo", 2.884, 8.0, 4.388], ["Mo", 7.176, 9.403, 4.458], ["Mo", -0.417, 10.938, 4.607], ["Mo", 4.636, 3.055, 4.659], ["Mo", 8.884, 4.46, 4.675], ["Mo", 3.767, 12.338, 4.856], ["Mo", 1.21, 6.019, 4.895], ["Mo", 8.039, 13.87, 4.948], ["Mo", 5.371, 7.423, 4.95], ["Mo", 2.857, 1.07, 4.99], ["Mo", 9.732, 8.943, 5.05], ["Mo", 7.232, 2.479, 5.375], ["Mo", 6.438, 11.702, 5.487], ["Mo", 2.11, 10.257, 5.633], ["Mo", -0.528, 4.058, 5.859], ["Mo", 3.864, 5.322, 5.894], ["Mo", -1.374, 13.334, 6.024], ["Mo", 5.672, 0.442, 6.145], ["Mo", 6.526, 5.03, 6.185], ["Mo", 4.726, 9.744, 6.191], ["Mo", 9.713, 1.995, 6.211], ["Mo", 8.879, 11.268, 6.234], ["Mo", 9.213, 6.522, 6.275], ["Mo", 1.996, 3.422, 6.286], ["Mo", 1.096, 12.707, 6.303], ["Mo", 0.229, 8.305, 6.326], ["Mo", 6.8, 7.419, 7.037], ["Mo", 4.878, 12.312, 7.329], ["Mo", 3.36, 1.028, 7.386], ["Mo", 1.685, 5.948, 7.461], ["Mo", 9.276, 8.91, 7.546], ["Mo", 7.522, 13.739, 7.55], ["Mo", 5.753, 2.863, 7.606], ["Mo", -0.066, 10.811, 7.633], ["Mo", 0.75, 1.562, 7.717], ["Mo", 4.146, 7.743, 7.719], ["Mo", 8.556, 4.489, 7.788], ["Mo", 6.741, 9.776, 8.081], ["Mo", -0.792, 6.446, 8.183], ["Mo", 2.578, 12.71, 8.236], ["Mo", 7.596, 0.481, 8.274], ["Mo", 3.396, 3.481, 8.429], ["Mo", 1.717, 8.409, 8.521], ["Mo", 9.313, 11.505, 8.67], ["Mo", 5.885, 5.291, 8.754], ["Mo", 10.165, 2.167, 8.76], ["Mo", -0.047, 13.294, 8.939], ["Mo", 4.19, 10.219, 9.007], ["Mo", 0.821, 3.976, 9.086], ["Mo", 8.414, 7.084, 9.145], ["Mo", 5.086, 0.955, 9.33], ["Mo", 6.718, 12.095, 9.364], ["Mo", -0.788, 8.937, 9.454], ["Mo", 3.377, 5.905, 9.52], ["Mo", 7.588, 2.8, 9.614], ["Mo", 9.274, 13.937, 9.681], ["Mo", 1.677, 10.797, 9.822], ["Mo", 5.89, 7.752, 9.897], ["Mo", 10.143, 4.616, 9.964], ["Mo", 2.496, 1.538, 10.145], ["Mo", 4.207, 12.686, 10.252], ["Mo", 8.409, 9.568, 10.327], ["Mo", 0.852, 6.471, 10.361], ["Mo", 5.04, 3.402, 10.529], ["Mo", 9.264, 0.296, 10.537], ["Mo", -0.827, 11.414, 10.697], ["Mo", 3.366, 8.326, 10.734], ["Mo", 7.6, 5.222, 10.824], ["Mo", 0.009, 2.131, 10.9], ["Mo", 1.671, 13.275, 11.079], ["Mo", 5.895, 10.18, 11.111], ["Mo", 10.125, 7.06, 11.195], ["Mo", 2.513, 3.987, 11.315], ["Mo", 6.761, 0.898, 11.388], ["Mo", 8.415, 12.023, 11.524], ["Mo", 0.86, 8.906, 11.577], ["Mo", 5.056, 5.833, 11.68], ["Mo", 9.276, 2.732, 11.76], ["Mo", -0.848, 13.859, 11.889], ["Mo", 3.373, 10.767, 11.979], ["Mo", 7.578, 7.678, 12.064], ["Mo", 0.007, 4.57, 12.123], ["Mo", 4.211, 1.496, 12.267], ["Mo", 5.906, 12.62, 12.344], ["Mo", -1.673, 9.516, 12.429], ["Mo", 2.534, 6.422, 12.503], ["Mo", 6.755, 3.337, 12.609], ["Mo", 10.957, 0.247, 12.692], ["Mo", 0.854, 11.361, 12.806], ["Mo", 5.06, 8.277, 12.882], ["Mo", 9.285, 5.173, 12.967], ["Mo", 1.684, 2.089, 13.086], ["Mo", 3.379, 13.217, 13.198], ["Mo", 7.589, 10.116, 13.273], ["Mo", 0.015, 7.022, 13.347], ["Mo", 4.213, 3.937, 13.471], ["Mo", 8.435, 0.843, 13.543], ["Mo", -1.68, 11.969, 13.659], ["Mo", 2.534, 8.867, 13.734], ["Mo", 6.752, 5.779, 13.811], ["Mo", 10.959, 2.683, 13.914], ["Mo", 0.847, 13.812, 14.035], ["Mo", 5.063, 10.716, 14.105], ["Mo", 9.28, 7.617, 14.187], ["Mo", 1.692, 4.53, 14.294], ["Mo", 5.911, 1.438, 14.383], ["Mo", 7.587, 12.566, 14.493], ["Mo", 0.012, 9.467, 14.576], ["Mo", 4.222, 6.373, 14.654], ["Mo", 8.436, 3.286, 14.756], ["Mo", 0.846, 0.193, 14.866], ["Mo", 2.533, 11.316, 14.956], ["Mo", 6.744, 8.222, 15.037], ["Mo", -0.83, 5.125, 15.13], ["Mo", 3.373, 2.04, 15.236], ["Mo", 5.064, 13.163, 15.332], ["Mo", 9.273, 10.068, 15.415]], "upper_crystal": {"fills_the_heights_above_A": 15.462, "vectors_A": [[11.7891, 0.0, 0.0], [-2.5262, 14.216, 0.0], [4.2104, -3.0926, 0.0933]], "atoms_A": [["Mo", -2.516, 10.068, 15.415]]}}, "run_times": ["r²SCAN relaxation of the bulk, in our DFT code (1 atoms): 6 s on 16 vCPUs (AMD EPYC).", "search for the boundary's low forms, on the learned potentials NEP89, PET-MAD-XS and PET-MAD, 3 runs: 2,685 to 2,807 s each on 32 vCPUs (AMD EPYC, Intel Xeon).", "r²SCAN relaxation of a form of the boundary, in our DFT code, 5 runs (323 to 336 atoms): 275 to 1,325 s each on 32 vCPUs (AMD EPYC, AMD EPYC 9755, Intel Xeon).", "r²SCAN single points of the grains' perfect crystals, in our DFT code, 2 runs (1 atoms): 9 to 74 s each on 16 vCPUs (Intel Xeon).", "r²SCAN single point of the bicrystal, in our DFT code, 2 runs (323 to 325 atoms): 155 to 164 s each on one H100.", "PBEsol relaxation of the bulk, in our DFT code (1 atoms): 7 s on 16 vCPUs (AMD EPYC).", "PBEsol single point of the bicrystal, in our DFT code (325 atoms): 88 s on one H100.", "PBEsol single points of the grains' perfect crystals, in our DFT code (1 atoms): 28 s on 16 vCPUs (Intel Xeon 6975P-C).", "RPBE relaxation of the bulk, in our DFT code (1 atoms): 9 s on 16 vCPUs (AMD EPYC).", "RPBE single point of the bicrystal, in our DFT code (325 atoms): 98 s on one H100.", "RPBE single points of the grains' perfect crystals, in our DFT code (1 atoms): 107 s on 16 vCPUs (Intel Xeon).", "r²SCAN transmission in our DFT code, 2 runs (484 to 485 atoms): 845 to 864 s each on one H100.", "PBEsol transmission in our DFT code (485 atoms): 505 s on one H100.", "LAK transmission in our DFT code (485 atoms): 1,352 s on one H100."]}